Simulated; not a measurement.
{"formula": "K2SrCeF8", "space_group": "I-4m2", "property": "orbital make-up of the electronic states", "method": {"name": "r²SCAN, with Löwdin's projections of the states", "program": "our DFT code", "known_error": "In our tests on 61 crystals, our DFT code and VASP agreed within 0.05 eV on a centre and 1 point on a share nine times in ten, but another choice of orbitals often changes a share by 10 to 60% of itself, and typically moves a centre by 0.1 eV, or by 0.3 for an early metal's d and 0.7 for a metal's p."}, "notes": ["Our DFT code projects the states on free atoms' orbitals, made orthogonal by Löwdin's method, and our own script averages over energy, so counts and shares are approximate.", "A shell's centre is the mean energy of the middle 80% of its filled states, over all its element's atoms, and its marks are the means around their 10% and 90% points. Its count includes its share of the bonds, so a formally empty shell has one too.", "What a shell has below the lowest energy that is counted, as in the 2s bands of N, O and F, is left out, so its count can be short.", "Energies are from the valence-band top, and states are counted down to −12 eV, or −17 for K 3p. A shell may have gaps between its marks, so its centre is a mean and needn't be a level. Weight in a distant band can pull a mark far out, and the centre too.", "The shares of the highest filled and the lowest empty state are means over any states that are degenerate with them. Those within 0.3 eV can differ, since a flatter band nearby can outweigh that state.", "The rest of the states lies in shells that aren't named, such as most elements' outer s, or in no orbital, as between the atoms. Most metals' empty p shells aren't projected on, so their neighbours' counts and shares take in part of that weight.", "The empty d shell of Sr is projected on for the shares, and not for the counts.", "The d shells of Sr and Ce are wide enough to take in part of the neighbours' states, so their weight in the filled states can be too high.", "These states are calculated without spin–orbit coupling, which would split Ce 4f.", "The remaining notes are on the crystal's structure and ground state.", "The gap of a halide in r²SCAN is typically 25 to 35% too narrow, by our tests."], "structure": {"cell": {"a": 5.901, "c": 11.299}, "sites": [["K", "2a", 0, 0, 0], ["K", "2c", 0, 0.5, 0.25], ["Sr", "2b", 0, 0, 0.5], ["Ce", "2d", 0, 0.5, 0.75], ["F", "16j", 0.2148, 0.2692, 0.6324]], "relaxed_in": "r²SCAN", "starting_structure": "a calculated one from the Alexandria database"}, "values": {"filled_shells": {"K 3p": {"electrons_per_atom": 6.0, "centre_eV": -8.8, "lower_mark_eV": -9.0, "upper_mark_eV": -8.7}, "Ce 5d": {"electrons_per_atom": 1.1, "centre_eV": -2.1, "lower_mark_eV": -2.3, "upper_mark_eV": -1.8}, "Ce 4f": {"electrons_per_atom": 0.8, "centre_eV": -1.04, "lower_mark_eV": -1.6, "upper_mark_eV": -0.5}, "F 2p": {"electrons_per_atom": 5.6, "centre_eV": -1.06, "lower_mark_eV": -2.1, "upper_mark_eV": -0.2}}, "shares_within_0.3_eV_of_the_valence_band_top_percent": {"F 2p": 98, "the rest": 1}, "shares_within_0.3_eV_of_the_conduction_band_bottom_percent": {"Ce 4f": 95, "F 2p": 4, "the rest": 1}, "shares_of_the_highest_filled_state_percent": {"F 2p": 100}, "shares_of_the_lowest_empty_state_percent": {"Ce 4f": 95, "F 2p": 4, "the rest": 1}}, "ground_state": {"method": "r²SCAN", "program": "our DFT code", "energy_above_hull_meV_per_atom": 7, "magnetic_order": "none"}, "notes_on_the_results": {"notes": ["The highest energy at which K 3p holds most of the states is −8.67 eV, and the next band begins 6.25 eV above that."]}, "run_times": {"this_property": ["Our DFT code, r²SCAN single point with density of states, 2 runs (12 atoms, 5×5×5 k-mesh, 11×11×11 k-mesh for the density of states): 14 to 15 s each on 16 vCPUs (AMD EPYC).", "Of these, the runs added for the analysis of the shells (methods run: r²SCAN) used 3.7 vCPU-minutes.", "Of these, the runs added for the analysis of the band edges (methods run: r²SCAN) used 4.0 vCPU-minutes.", "A calculation may also rest on runs that weren't added for it."]}}